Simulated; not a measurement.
{"material": "amorphous Ga₆₆In₃₄ oxide", "nominal_atomic_percent": {"Ga": 26.4, "In": 13.6, "O": 60.0}, "how_its_cells_were_made": "The learned potential PET-MAD-S 1.6 cooled 6 melts of about 100 atoms (starting temperature 3100 to 3400 K) at 67 to 74 K/ps, with its pressure corrected to DFT's, to 45% of their starting temperature, and then to 300 K in a few ps. VASP, in r²SCAN+rVV10 without spin, then relaxed each glass's atoms and volume at 0 K. Springs kept the hot anions from pairing. So fast a quench leaves more disorder than a real glass has, and the composition may really crystallise or unmix.", "cell": "Number 5 of 6. One cell's values scatter about the glass's.", "atoms_in_the_cell": {"Ga": 26, "In": 14, "O": 60}, "structure": {"method": "A learned potential's quench, last relaxed in r²SCAN+rVV10 by our DFT code.", "cubic_cell_side_angstrom": 10.686, "positions_angstrom": {"Ga": [[6.47, 0.28, 4.09], [10.62, 9.01, 4.53], [7.99, 5.97, 3.34], [3.06, 7.43, 10.05], [2.27, 3.84, 4.23], [7.39, 4.4, 9.96], [6.66, 2.73, 7.28], [3.41, 8.34, 1.83], [4.41, 4.75, 9.17], [4.73, 5.76, 3.57], [1.81, 3.6, 9.89], [9.12, 2.64, 4.37], [6.76, 8.85, 2.08], [6.52, 7.74, 9.39], [5.65, 6.1, 0.9], [10.47, 0.47, 1.94], [5.64, 2.88, 4.24], [6.77, 1.78, 1.3], [1.19, 1.13, 5.33], [1.79, 6.55, 4.28], [8.03, 10.44, 10.08], [3.37, 1.84, 7.75], [5.56, 10.37, 7.28], [2.19, 5.35, 1.28], [10.41, 5.69, 9.39], [4.37, 3.4, 1.21]], "In": [[10.11, 3.09, 7.91], [2.25, 9.34, 7.18], [4.13, 8.55, 4.75], [4.65, 0.01, 10.19], [9.56, 8.32, 1.08], [9.93, 8.4, 8.13], [2.15, 6.0, 7.33], [7.31, 8.18, 5.63], [9.78, 3.74, 1.46], [8.86, 0.25, 6.69], [10.0, 5.65, 5.6], [6.03, 5.62, 6.68], [1.17, 0.28, 9.9], [3.19, 0.92, 2.62]], "O": [[9.04, 4.51, 9.08], [6.36, 5.61, 2.68], [7.26, 6.2, 10.53], [1.91, 2.05, 6.7], [3.35, 9.64, 3.11], [5.23, 1.52, 7.48], [4.83, 1.18, 4.19], [4.11, 5.37, 7.46], [8.44, 9.81, 8.43], [0.48, 10.09, 8.1], [0.96, 4.55, 8.42], [7.47, 8.83, 0.19], [10.45, 6.55, 7.45], [6.25, 9.08, 3.97], [3.36, 7.08, 3.43], [6.91, 10.34, 6.04], [6.31, 3.73, 5.77], [2.11, 7.24, 1.05], [6.4, 4.22, 8.34], [4.89, 6.85, 9.84], [9.73, 10.45, 0.3], [3.04, 0.29, 8.76], [6.67, 0.95, 10.31], [7.43, 1.88, 4.39], [4.1, 5.29, 1.76], [1.35, 9.99, 5.26], [1.92, 2.07, 3.89], [3.35, 9.21, 0.13], [9.66, 3.65, 5.9], [1.49, 0.54, 1.27], [9.12, 4.49, 3.33], [2.12, 7.76, 8.53], [8.27, 1.95, 7.72], [3.44, 3.09, 9.05], [4.42, 1.42, 1.01], [10.26, 9.54, 2.79], [0.37, 4.9, 0.38], [2.5, 3.39, 0.99], [10.03, 1.15, 5.22], [7.0, 7.31, 7.6], [2.42, 7.57, 5.83], [7.99, 3.13, 0.59], [5.26, 7.87, 1.64], [0.07, 7.19, 4.25], [9.32, 8.98, 5.89], [5.48, 4.23, 10.64], [9.84, 2.03, 2.63], [2.79, 5.43, 10.0], [1.55, 5.06, 3.02], [0.5, 2.23, 9.56], [8.05, 6.28, 5.17], [5.4, 6.82, 5.1], [1.52, 5.03, 5.51], [5.68, 9.45, 8.85], [4.11, 4.12, 4.26], [4.1, 9.79, 6.38], [5.83, 2.99, 2.37], [8.24, 7.65, 2.52], [10.12, 7.43, 10.01], [7.03, 0.11, 2.24]]}}, "density": {"method": "The volume that VASP's r²SCAN+rVV10 gave after the learned potential's quench.", "known_error": "It was 4% from the measured density (root mean square) in 45 oxide glasses and dense films.", "g_per_cm3": 5.96}, "thermal_conductivity": {"method": "Calculated by the harmonic theory of Allen and Feldman, in r²SCAN+rVV10 without spin, by our plane-wave PAW DFT code. That relaxed the cell's atoms again at its volume, to 0.003 eV/Å, and found its force constants by perturbation theory, at 500 eV and Γ. They were interpolated to 4×4×4 wavevectors, with the long-ranged forces of the Born charges. A mode's diffusivity sums its couplings to the others by the heat flux, and we gave that sum's delta function a Gaussian's standard deviation of 1.1 meV, which is four spacings of the lower half of the modes. The modes have Bose–Einstein statistics, and the structure is frozen at every temperature. Anharmonicity, the long free paths of sound waves, any electrons' heat and a film's interfaces are left out.", "known_error": "It usually reads low, and it failed its check on films. For about 55 bulk oxide glasses at room temperature, it gave a median 0.8 of the measured value, and 0.65 to 1.1 for eight in ten. About a quarter of those were measured as diffusivities, which we multiplied by our own heat capacities. For 19 oxide and nitride films the median was 0.8 too, but that range was 0.5 to 1.6, and it predicted the changes between one laboratory's films no better than assuming none. In–Zn and In–Ga–Zn oxides read 0.45 to 0.75, and no oxide of Hf or Zr could be checked. Other temperatures are nearly unchecked, and the cold values can be much lower still, as Si₃N₄'s was at 100 K.", "at_300_k_w_per_m_k": 0.81, "along_x_y_and_z_at_300_k_w_per_m_k": [0.703, 0.892, 0.834], "by_temperature_w_per_m_k": {"100 K": 0.439, "150 K": 0.586, "200 K": 0.688, "250 K": 0.759, "300 K": 0.81, "400 K": 0.872, "500 K": 0.906, "600 K": 0.926}}, "dielectric_response": {"method": "Perturbation theory in r²SCAN+rVV10 by our DFT code, on a shifted 2×2×2 mesh, with the ions' part from the harmonic modes at Γ. One soft mode can dominate that part in a cell.", "known_error": "These weren't themselves checked against measurements. In 356 oxide cells both constants were a median 2% above those of a method in VASP, whose static constant erred by about 25% against measured oxides. That one was 1.6 to 1.8 times too high for five of nine films with much La or Zr, and only 0.4 to 0.6 of the four highest measured constants, those of Nb₂O₅, SrTa₂O₆, LaLuO₃ and a bismuth borate.", "electronic_dielectric_constant": 3.99, "static_dielectric_constant": 13.0, "mean_born_charges_e": {"Ga": 2.99, "In": 3.26, "O": -2.06}}, "run_times": ["r²SCAN+rVV10 relaxation, perturbation theory with a field and Allen–Feldman sums in our DFT code (100 atoms): 560 s on 16 vCPUs (AMD EPYC)."]}